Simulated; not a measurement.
{"formula": "Ba3TeO6", "space_group": "R-3", "property": "lattice thermal conductivity", "of": {"temperature_K": 300}, "method": {"name": "the phonons' Boltzmann equation with three-phonon, four-phonon and isotope scattering, and wave-like tunnelling between branches, on forces from r²SCAN", "program": "The DFT code, phono3py 4.13 and FourPhonon 1.3, with our own scripts for the force constants", "known_error": "In our test of r²SCAN near 300 K on 44 crystals that are bonded in three dimensions, it lay typically 13% above single crystals' measured values and 50% above polycrystals', and one in ten was off by a factor of 2."}, "notes": ["The crystal is taken as perfectly ordered, and any mixing of its elements on one kind of site, as in a solid solution, would usually lower the conductivity, and greatly if their masses differ widely.", "The conductivity is a mean over directions, for the perfect lattice as it is at 0 K, whether or not that survives to this temperature.", "The force constants were fitted to the forces in 70 randomly displaced supercells, with Born charges found by perturbation theory with r²SCAN.", "The strongest bonds set the cubic forces' share, which says little of a loosely held atom.", "The carriers' medians are weighted by the heat that each mode carries, and that of the free path needn't be the product of the other two. These medians follow whichever modes still carry the heat, so more scattering can raise them.", "Branches are counted from the lowest at each wavevector.", "The phonons' mesh has 375 wavevectors, and a listed mode's share of the heat is that of all its equivalent wavevectors together. The modes nearest Γ also stand for the longer waves that the mesh misses, so their shares, and those of the lowest frequencies, depend on the mesh.", "Tunnelling between branches is in the conductivity, and is left out of the shares of the heat and of the medians.", "An element's sites are numbered in the order in which the structure lists them.", "Wavevectors q are in the reciprocal axes of the conventional cell.", "The values leave out spin–orbit coupling.", "The remaining notes are on the crystal's structure and ground state.", "The gap in r²SCAN is typically 20 to 30% too narrow, by our tests."], "caution": "The crystal's structure or ground state is in some doubt; see the notes after the results.", "structure": {"cell": {"a": 10.361, "c": 12.096}, "sites": [["Ba", "18f", 0.0352, 0.2686, 0.211], ["Te", "3a", 0, 0, 0], ["Te", "3b", 0, 0, 0.5], ["O", "18f", 0.0237, 0.1635, 0.9062], ["O", "18f", 0.0223, 0.1671, 0.4102]], "relaxed_in": "r²SCAN", "starting_structure": "a calculated one from the Alexandria database"}, "values": {"conductivity_W_per_m_K": 2.8, "conductivity_by_axis_W_per_m_K": {"a": 2.9, "b": 2.9, "c": 2.6}, "isotopically_pure_conductivity_W_per_m_K": 2.8, "conductivity_in_100_nm_grains_W_per_m_K": 1.9, "conductivity_by_axis_within_one_100_nm_grain_W_per_m_K": {"a": 2.0, "b": 2.0, "c": 1.8}, "frequency_below_which_heat_is_carried_in_100_nm_grains_cm-1": {"50%": 43, "90%": 123}, "percent_of_heat_by_the_lowest_three_branches_in_100_nm_grains": 74, "lattice_thermal_diffusivity_mm2_per_s": 1.5, "isochoric_heat_capacity_MJ_per_m3_K": 1.83, "heat_carriers": {"median_free_path_nm": 43, "median_speed_km_per_s": 2.1, "median_lifetime_ps": 18, "percent_of_heat_capacity_that_carries_half_the_heat": 0.71}, "frequency_below_which_heat_is_carried_cm-1": {"50%": 36, "90%": 94}, "percent_of_heat_by_frequency_cm-1": {"0 to 20": 17, "20 to 40": 40, "40 to 60": 23, "60 to 80": 7, "80 to 100": 3, "100 to 120": 2, "120 to 140": 2, "over 140": 5}, "percent_of_heat_by_branch": {"1": 25, "2": 29, "3": 28, "4": 2, "5": 1, "6": 2, "7 to 60": 13}, "modes_that_carry_the_most_heat": [{"branch": 3, "at": "q = (1/5, 0, 0)", "equivalent_wavevectors": 6, "frequency_cm-1": 34, "speed_km_per_s": 4.5, "lifetime_ps": 30, "percent_of_heat": 8.1}, {"branch": 2, "at": "q = (1/5, 0, 0)", "equivalent_wavevectors": 6, "frequency_cm-1": 17, "speed_km_per_s": 2.4, "lifetime_ps": 61, "percent_of_heat": 4.5}, {"branch": 3, "at": "q = (0, 1/5, 1/5)", "equivalent_wavevectors": 6, "frequency_cm-1": 40, "speed_km_per_s": 4.2, "lifetime_ps": 19, "percent_of_heat": 3.7}, {"branch": 3, "at": "q = (1/5, 0, 1/5)", "equivalent_wavevectors": 6, "frequency_cm-1": 40, "speed_km_per_s": 4.2, "lifetime_ps": 17, "percent_of_heat": 3.2}, {"branch": 3, "at": "q = (0, 0, 1/5)", "equivalent_wavevectors": 2, "frequency_cm-1": 24, "speed_km_per_s": 4.2, "lifetime_ps": 48, "percent_of_heat": 2.9}, {"branch": 2, "at": "q = (1/5, 0, 1/5)", "equivalent_wavevectors": 6, "frequency_cm-1": 21, "speed_km_per_s": 2.3, "lifetime_ps": 49, "percent_of_heat": 2.7}, {"branch": 1, "at": "q = (1/5, 0, 1/5)", "equivalent_wavevectors": 6, "frequency_cm-1": 19, "speed_km_per_s": 2.1, "lifetime_ps": 53, "percent_of_heat": 2.5}, {"branch": 1, "at": "q = (1/5, 0, 0)", "equivalent_wavevectors": 6, "frequency_cm-1": 12, "speed_km_per_s": 1.6, "lifetime_ps": 69, "percent_of_heat": 2.5}], "heat_capacity_weighted_anharmonic_linewidth_percent_of_frequency": 2.2, "cubic_forces_at_classical_thermal_displacements_percent_of_harmonic": 15, "four_phonon_percent_of_heat_carrying_phonons_scattering": 4, "tunnelling_percent_of_conductivity": 9}, "ground_state": {"method": "r²SCAN", "program": "dft", "energy_above_hull_meV_per_atom": 82, "magnetic_order": "none"}, "notes_on_the_results": {"notes": ["The conductivity would be 4% higher without four-phonon scattering, and unchanged in the relaxation-time approximation.", "Our own correction for the longest sound waves, which phono3py's mesh samples poorly, gives 14% of the conductivity.", "The grains' walls are taken to scatter every phonon. The conductivity in grains includes 0.26 W/(m K) of tunnelling, which was calculated again with the walls' scattering added to the modes' widths. The values by axis within one grain include tunnelling.", "Tunnelling isn't calculated again for the mean values without four-phonon scattering and with one isotope of each element, but is held at 0.26 W/(m K).", "By the fitted force constants, the lowest optical mode at Γ is 75 cm⁻¹, with 90% of its kinetic energy on Ba; and the lowest mode of the waves that double the cell, at q = (1/2, 0, 1/2), is 44 cm⁻¹, with 71% of its kinetic energy on Ba, 17% on Te (17% on Te2) and 12% on O (11% on O2). A mode can be low because its atoms are heavy, so these shares needn't show which atom is held most loosely.", "A separate calculation of its harmonic spectrum, by frozen waves, found no imaginary mode at its own wavevectors.", "The remaining notes are on the crystal's structure and ground state.", "The crystal lies 82 meV per atom above another structure of this formula, one built by analogy with a form of Sr₃TeO₆, in space group P-1."]}, "run_times": {"this_property": ["Drawing of randomly displaced supercells: 2 s on 4 vCPUs (AMD EPYC).", "r²SCAN single point, 74 runs: from 6 s (60 atoms, 4 k-points) to 37 s (100 atoms, 2×2×2 k-mesh) on 16 vCPUs (Intel Xeon), summing to 21 min.", "r²SCAN DFPT permittivity and Born charges with their ground state (20 atoms, 32 k-points, further k-points of its own for the field's response): 20 s on 16 vCPUs (Intel Xeon).", "phono3py and FourPhonon, phonon Boltzmann transport with three-phonon scattering and randomly sampled four-phonon processes, after a fit of force constants to given forces (20 atoms, 375 three-phonon q-points): 5.0 min on 16 vCPUs (AMD EPYC).", "Together these used 7.0 vCPU-hours."]}}